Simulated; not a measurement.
{"property": "adsorption energy", "adsorbate": "Ti(OMe)4", "adsorbate_name": "tetramethoxotitanium", "adsorbate_formula": "C4H12O4Ti", "surface": "bare cubic TaN(100), distorted", "series": ["Adsorption of compounds of Ti on bare cubic TaN(100), distorted, changing the ligands"], "definition": "The energy of the slab with one adsorbate, less those of the relaxed clean slab and the free adsorbate, so that a negative one means binding. It has no zero-point, thermal or spin–orbit term.", "method": "Plane-wave PAW DFT, with a dipole correction and Gaussian smearing of 0.2 eV, extrapolated to none. r²SCAN+rVV10 relaxed the slabs at a cutoff of 570 eV with a Γ-centred 3×3 mesh. rev-vdW-DF2 and vdW-DF2 each relaxed the lowest structure and its references again, with no search of its own (so a looser form may be lower in it) and with the slab scaled to its own lattice, at 510 eV (570 for vdW-DF2). The free adsorbate is in a box, at Γ with 0.01 eV of smearing, relaxed from a conformer that the learned potential OrbMol chose. The DFT code's cutoffs are the middle of a smooth edge, and its single points have its search for lower electronic states. The slab's runs have no spin, and that with the adsorbate was tested for a magnetic state.", "slab": "The slab was cut from the bulk crystal, with 3 atomic layers. The lowest is held at the bulk's places. The best arrangements from annealing with the learned potential PET-MAD-S were at most 0.01 eV lower in DFT. Its cell has 48 Ta and 48 N, and one adsorbate on one side, which is 0.65 per nm².", "search": "The learned potential PET-MAD with D3 and another learned potential proposed poses from 240 starts and 48 further moves. DFT took a few steps in 10 trials, and went on to relax 3. The search was for the whole molecule, and didn't look for its reactions, whose products may lie much lower. Starts were put in contact, so a barrier may lie between the gas and a structure here.", "known_errors": "Against 5 measured energies of small molecules on RuO₂, IrO₂ and TiN, r²SCAN+rVV10 failed our check. It missed them by 0.47 eV on average (41% of their mean), mostly binding too strongly. The other methods' errors in the energies were 31% in rev-vdW-DF2, 17% in vdW-DF2 and 36% in RPBE. None of those adsorbates had Ti. Against the RPA on its own structures, on Cu, Ru, Mo and TiN, r²SCAN+rVV10 bound molecules more strongly by 0.42 eV on average (44%, in 38 cases), and atoms and radicals by 0.45 eV (12%, in 17). rev-vdW-DF2 did so by 21% and 13%. In 70 random cases, two searches that were at least as thorough as this one differed by over 0.05 eV in five (by up to 1.2 eV, or about 50%), and in a sixth only one of them found a minimum with the molecule whole. So a lower structure is missed in a few per cent or more. In 25 cases, 1.3 to 2 times the area moved the energy by 0.02 eV on average (1%), and 0.19 at most. On ten metallic faces two more held layers moved CO's and O's energies by 0.06 eV on average (2%), and by 0.13 at most. ", "notes": ["Real cubic TaN has vacancies. This perfect, thin slab distorts, which lifts one top N in four and lowers the energy by about 0.17 eV for each top Ta. That pattern is this cell's, not a measured one, and an adsorbate can change it.", "The energies count from a single molecule, but its vapour can be largely dimers or larger clusters, from which it would bind less strongly.", "The energies here count from a higher, metastable form."], "adsorption_energy_eV": {"r²SCAN+rVV10": -5.31, "rev-vdW-DF2": -4.69, "vdW-DF2": -3.85}, "agreement": "The 3 functionals agree on the sign. They span 1.46 eV, or 27% of r²SCAN+rVV10's value.", "log10_of_the_desorption_rate_per_s": {"about": "Only an estimate, which takes the binding energy for the barrier. Its prefactor of 1e16 per second is assumed, and could be off by two or three powers of ten. Each 0.1 eV of error in the energy is about another, and r²SCAN+rVV10 mostly binds too strongly, so the true rate is probably higher, and may lie outside the range. A reaction may come first.", "150 °C": {"r²SCAN+rVV10": -47, "range_over_the_functionals": [-47, -30]}, "300 °C": {"r²SCAN+rVV10": -31, "range_over_the_functionals": [-31, -18]}}, "in_r²SCAN+rVV10": {"geometry": {"about": "A bond here is a distance within 0.4 Å of the sum of two covalent radii, or 0.3 Å with H.", "binding": "Its Ti is bonded to 1 N of the surface; 4 of its O are each bonded to 1 Ta of the surface.", "bonds_to_the_surface": {"adsorbate Ti (which had bonds to 4 O) to surface N (which had bonds to 5 Ta)": {"ang": [1.97], "bond_index_ICOBI": [0.63]}, "adsorbate O (which had bonds to 1 C and 1 Ti) to surface Ta (which had 5 N among its neighbours)": {"ang": [2.1, 2.1, 2.12, 2.12], "bond_index_ICOBI": [0.51, 0.51, 0.48, 0.48]}}, "height_of_its_lowest_Ti_over_the_outermost_N_ang": 1.45, "its_most_changed_bonds_free_and_adsorbed_ang": {"Ti–O": [[1.804, 2.065], [1.804, 2.064], [1.804, 2.005], [1.804, 2.005]], "C–O": [[1.401, 1.418], [1.401, 1.417], [1.401, 1.416], [1.401, 1.415]]}, "largest_move_in_the_slab_but_for_H_ang": {"N": 0.65}, "shortest_distance_to_its_periodic_images_ang": 6.15}, "parts_of_the_energy_eV": {"straining_the_slab": 1.15, "straining_the_adsorbate": 3.61, "between_its_periodic_images_without_the_slab": 0.0, "joining_the_two_in_those_shapes": -10.07}, "rVV10's_term_within_the_whole_eV": -1.01, "bader_charges_e": {"net_on_the_adsorbate's_atoms": -0.91, "at_its_closest_bonds_before_and_after": {"adsorbate Ti (which had bonds to 4 O)": [2.26, 1.83], "surface N (which had bonds to 5 Ta)": [-1.67, -1.88], "adsorbate O (which had bonds to 1 C and 1 Ti)": [-1.17, -1.24], "surface Ta (which had 5 N among its neighbours)": [1.82, 1.95]}}, "dipole_of_the_free_adsorbate_debye": 0.04, "work_function_clean_and_covered_eV": [3.35, 2.64], "d_band_centre_of_the_clean_site_from_the_fermi_level_eV": {"Ta": 0.56}, "other_relaxed_structures": [{"binding": "Its Ti is bonded to 1 N of the surface; 4 of its O are each bonded to 1 Ta of the surface.", "closest_bonds": ["adsorbate Ti (which had bonds to 4 O) to surface N (which had bonds to 5 Ta), 1.92 Å", "adsorbate O (which had bonds to 1 C and 1 Ti) to surface Ta (which had 5 N among its neighbours), 2.12 Å"], "energy_from_the_same_zero_eV": -5.15}, {"binding": "Its Ti is bonded to 1 N and 1 Ta of the surface; 3 of its O are each bonded to 1 Ta of the surface.", "closest_bonds": ["adsorbate Ti (which had bonds to 4 O) to surface Ta (which had 5 N among its neighbours), 2.85 Å", "adsorbate O (which had bonds to 1 C and 1 Ti) to surface Ta (which had 5 N among its neighbours), 2.06 Å"], "energy_from_the_same_zero_eV": -4.69}], "structure": {"about": "In Å, from the slab's nearest atom, with z along the outward normal.", "cell_ang": [[12.409, 0.0, 0.0], [0.0, 12.409, 0.0], [0.0, 0.0, 29.0]], "adsorbate": ["Ti 0.28 0.00 1.95", "C 2.81 -1.46 3.04", "O 1.69 -1.41 2.17", "H 2.46 -1.52 4.08", "H 3.41 -2.34 2.82", "H 3.42 -0.56 2.92", "C 1.73 2.53 3.05", "O 1.67 1.42 2.17", "H 1.89 2.17 4.08", "H 0.80 3.10 3.00", "H 2.57 3.17 2.77", "C -1.23 -2.49 3.03", "O -1.20 -1.44 2.08", "H -2.16 -3.06 2.91", "H -1.21 -2.07 4.04", "H -0.37 -3.16 2.90", "C -2.29 1.39 2.99", "O -1.21 1.43 2.08", "H -2.93 0.52 2.79", "H -2.88 2.31 2.89", "H -1.92 1.32 4.02"], "nearest_atoms_of_the_slab": ["N 0.00 0.00 0.00", "Ta 1.70 1.46 0.07", "Ta 1.73 -1.42 0.07", "Ta -1.39 -1.68 -0.02", "Ta -1.40 1.68 -0.02", "N 0.24 -3.13 0.18", "N -2.97 0.00 0.05", "N 3.32 3.11 0.06", "N -2.92 -3.17 0.17", "N 0.25 3.14 0.20", "N -2.92 3.18 0.17", "N 3.32 -3.11 0.06", "N 3.39 0.01 0.03", "Ta 4.98 -1.66 -0.07", "Ta 1.62 4.79 -0.05", "Ta -4.60 1.63 -0.07", "Ta -1.24 -4.77 -0.07", "N 6.41 -3.11 0.64", "N 0.18 -6.20 0.69"]}}, "as_the_other_functionals_relaxed_it": {"rev-vdW-DF2": {"lattice_longer_by_percent": 0.4, "bond_from_its_Ti_to_N_ang": 1.97}, "vdW-DF2": {"lattice_longer_by_percent": 2.9, "binding": "Its Ti is bonded to 1 N of the surface; 4 of its O are each bonded to 1 Ta of the surface. Within the slab 1 Ta–N bond formed.", "bond_from_its_Ti_to_N_ang": 2.0}}, "orbital_levels_from_the_vacuum_eV": {"about": "An empty level within 1.2 eV of the vacuum is left out.", "r²SCAN+rVV10": {"free_adsorbate": {"highest_filled": -6.44, "lowest_empty": -1.54}}}, "runs_below": "They are those on the slab with its adsorbate, and any that ran out of memory. The references' had like inputs, and are left out with their warnings. The first steps were stopped after six on purpose, which the DFT code can call a failure.", "run_times": ["run in the DFT code that needed more memory, 5 runs: 54 to 198 s each on 8 vCPUs (AMD EPYC).", "relaxations with a learned potential, and not DFT (117 atoms): 40 s on one shared H100.", "search for poses with the learned potential PET-MAD-S 1.6.0 and D3 (117 atoms): 1,611 s on 16 vCPUs (AMD EPYC).", "r²SCAN+rVV10 first steps from several poses in the DFT code, 3 runs (117 atoms): 1,589 to 4,886 s each on 16 vCPUs (AMD EPYC, Intel Xeon).", "r²SCAN+rVV10 relaxation, 4 runs (117 atoms): 764 to 6,140 s each on 16 vCPUs (AMD EPYC, Intel Xeon).", "r²SCAN+rVV10 single point (117 atoms): 3,841 s on 32 vCPUs (AMD EPYC).", "r²SCAN+rVV10 single point, 2 runs (117 atoms): 773 to 1,557 s each on 16 vCPUs (Intel Xeon).", "run in the DFT code that needed more memory: 624 s on 16 vCPUs (AMD EPYC).", "rev-vdW-DF2 relaxation (117 atoms): 1,718 s on 16 vCPUs (Intel Xeon).", "rev-vdW-DF2 single point (117 atoms): 524 s on 16 vCPUs (Intel Xeon).", "vdW-DF2 relaxation (117 atoms): 1,419 s on 16 vCPUs (AMD EPYC).", "vdW-DF2 single point (117 atoms): 165 s on 16 vCPUs (AMD EPYC)."]}